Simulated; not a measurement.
{"film": "amorphous In–Ga oxide (In:Ga = 1:1)", "defect": "one added H", "method": "Plane-wave PAW DFT in VASP 6.6.1, with the potentials In_d, Ga_d_GW, Zn, O and H, at 450 eV, in a periodic amorphous cell of about 72 metal atoms, made self-consistent at the one k-point (¼, ¼, ¼). Each run begins with a rough one in PBEsol, which in a charged cell gives a BRMIX warning, as it starts from neutral atoms. Every run is a single point at a structure that r²SCAN relaxed in our DFT code, in a cell that a learned potential had quenched. A defect's structure is a minimum from a search about one site. It needn't be the lowest there, nor its charge the stable one. The cell has one defect for about 100 O, and a uniform background cancels any charge. Its O are matched to the perfect film's by the least movement, which also names any vacant site, and a distance from the defect is from the nearest of that site and its H. r²SCAN and LAK are meta-GGAs, and HSE06 is a screened hybrid. A quadrupole coupling, as NMR sees it, is C_Q = eQV_zz/h, where V_zz is the largest principal value in size of the electric field gradient at the nucleus, with the atoms at rest and no spin. η is that tensor's asymmetry, from 0 to 1, and near 1 the sign of C_Q means little. Q is 2.85783 for ²H, −25.58 for ¹⁷O, 772 for ¹¹⁵In, 107 for ⁷¹Ga and 122 for ⁶⁷Zn, in mb (Pyykkö, Mol. Phys. 116, 1328, 2018), the last good to 8%. The cores are frozen, so their polarisation is left out. The atoms described are any H, any hydroxyl's O, the nearest metal to any H on metal and, where electrons are trapped, the nearby metal or pair of metals whose spheres gain most s electrons in r²SCAN. Beside an H, those must also match the metals that hold the electrons in our DFT code. If that leaves no O or no metal, the most changed one is added, which is that within 4 Å whose 1s level the defect moves most, up or down. In, Ga and Zn count as bonded to O within 2.65, 2.35 and 2.5 Å, and to H within 2.45, 2.2 and 2.25, and H to O within 1.3.", "film's_making": "The film is modelled by 8 cubic, periodic and stoichiometric cells of 180 atoms, with no surface and no hydrogen of their own. A learned potential cooled each from a melt, at 10 K/ps from 1,900 to 700 K, at no pressure. r²SCAN relaxed the cells to zero pressure, though a cube keeps a shear stress of about 1 GPa, and aged them: it put a vacancy (neutral, and +2) or a proton at each O, or a hydride beside each metal atom, relaxed, undid that and relaxed again, and kept any form that was over 0.04 eV lower with no O–O or metal–metal bond. A wider search can still find lower ones. A sputtered or ALD film isn't made so, and its structure may differ.", "known_errors": "Against PySCF's r²SCAN with all electrons in 11 small molecules, the gradients at In, Ga and Zn were on average 10 to 12% too small with the usual potentials, and 2 to 4% with semicore ones, which free the next s and p shells. With either they were about 4% too small at O, and 3% too large at H. In four cells of amorphous InGaZnO₄, semicore potentials raised In's by 10%, Ga's by 9% and Zn's by 4%. No value here is corrected for that. In five defects' cells with the usual potentials, a cutoff of 600 eV or four k-points moved an element's in r²SCAN by under 1% on average. No larger cell was tried, and no second code has repeated a film.", "lab_check": "Against seven measured couplings of Zn, Ga and O in crystalline oxides and hydroxides, r²SCAN's median miss was 20%, which misses our bar of 15%, LAK's 20% and HSE06's 18%. r²SCAN's were 20 to 26% too small at three Ga, 43% at the one Zn, and up to 17% too large at three O. With semicore potentials, which we tried afterwards, its median miss was 18%. We found none at In or H, or in a film.", "series": "Quadrupole couplings: added H atoms in amorphous In–Ga oxide (In:Ga = 1:1)", "cell": {"name": "cell 3, site 88", "atoms_with_no_defect": "In36 Ga36 O108", "side_Å": 13.2, "film's_density_g/cm³": 6.02}, "charge": "+1", "hydrogen_is": "a hydroxyl", "atoms_within_4_Å_of_the_defect_or_described_below,_by_their_numbers_in_this_cell,_xyz_in_Å": "H 180: 0.00 0.00 0.00; O 164: -0.87 0.20 -0.40; O 127: 1.36 -0.97 0.45; In 2: 0.60 -2.34 -1.10; Ga 50: -1.45 2.14 -0.65; In 34: -2.51 -0.99 0.13; O 179: -0.95 -2.54 0.41; Ga 61: 2.63 0.28 0.92; O 151: 2.07 1.91 0.21; In 33: 0.32 -1.93 2.08; O 178: -0.35 0.10 2.86; O 112: -0.83 2.59 1.06; O 150: -0.54 2.08 -2.23; Ga 65: -1.56 1.41 2.28; O 88: -0.35 -1.60 -2.83; O 76: -2.86 0.17 1.84; O 163: 2.05 0.82 -2.68; In 8: -0.03 0.44 -3.47; O 86: -3.17 1.37 -0.80; Ga 36: 2.64 2.20 -1.58; O 141: 2.57 0.25 2.80; Ga 46: 1.10 0.96 3.64; In 0: 1.19 3.58 1.32", "about_this_form": ["A wider search in r²SCAN has since found a lower form at this site and charge.", "The film doesn't go back once this defect is undone, so its changes include a lasting rearrangement."], "nuclei": [{"nucleus": "²H of atom 180", "is": "a hydroxyl's H", "neighbours_(and_how_many_O_each_metal_has)": "nearest O at 0.982 and 1.73 Å; its O has Ga at 2.04 Å (5 O), In at 2.09 Å (6 O)", "C_Q_MHz": {"r²SCAN": 0.234, "LAK": 0.233, "HSE06": 0.235}, "η": {"r²SCAN": 0.06, "LAK": 0.06, "HSE06": 0.05}}, {"nucleus": "¹⁷O of atom 164", "is": "a hydroxyl's O", "neighbours_(and_how_many_O_each_metal_has)": "Ga at 2.04 Å (5 O), In at 2.09 Å (6 O); H at 0.982 Å", "from_the_defect_Å": 0.98, "in_the_perfect_film": "Ga at 1.84 Å (4 O), In at 2.08 Å (5 O), In at 2.10 Å (5 O)", "moved_from_there_Å": 0.38, "in_the_perfect_film_in_r²SCAN": {"C_Q_MHz": 5.31, "η": 0.18}, "C_Q_MHz": {"r²SCAN": -5.45, "LAK": -5.66, "HSE06": -5.52}, "η": {"r²SCAN": 0.84, "LAK": 0.74, "HSE06": 0.87}}, {"nucleus": "⁷¹Ga of atom 65", "is": "the most changed metal within 4 Å", "neighbours": "O at 1.84, 1.86, 1.87 and 1.89 Å; nearest metal Ga at 3.02 Å", "from_the_defect_Å": 3.1, "in_the_perfect_film": "O at 1.85, 1.86, 1.87 and 1.88 Å; nearest metal Ga at 2.96 Å", "moved_from_there_Å": 0.11, "in_the_perfect_film_in_r²SCAN": {"C_Q_MHz": 11.3, "η": 0.84}, "C_Q_MHz": {"r²SCAN": -13.8, "LAK": -13.9, "HSE06": -14.4}, "η": {"r²SCAN": 0.43, "LAK": 0.43, "HSE06": 0.41}}], "other_atoms_within_4_Å": {"columns": "the atom (and its neighbours), its distance from the defect in Å, C_Q in MHz in the perfect film in r²SCAN, the same here in r²SCAN, LAK and HSE06, and η here in r²SCAN", "rows": ["O 127 (In2Ga) 1.73 4.51 4.46 4.19 4.69 0.63", "In 2 (5 O) 2.65 404 177 177 186 0.95", "Ga 50 (5 O, was 4 O) 2.66 -12.2 -11.5 -11.7 -11.9 0.62", "In 34 (6 O, was 5 O) 2.70 -148 -167 -163 -176 0.67", "O 179 (In4, was In3) 2.75 4.19 0.88 0.82 0.91 0.19", "Ga 61 (4 O) 2.80 -3.5 6.7 6.7 6.8 0.35", "O 151 (InGa2) 2.83 6.41 6.66 6.23 6.89 0.17", "In 33 (6 O) 2.85 -190 198 197 208 0.75", "O 178 (InGa2) 2.89 5.35 3.14 2.90 3.33 0.75", "O 112 (InGa2) 2.92 5.30 5.41 5.07 5.64 0.28", "O 150 (InGa2) 3.10 4.37 3.65 3.35 3.87 0.13", "O 88 (In4) 3.27 2.03 2.47 2.31 2.61 0.76", "O 76 (InGa2) 3.40 5.76 5.45 5.10 5.64 0.41", "O 163 (InGa2) 3.47 5.42 5.39 5.00 5.67 0.42", "In 8 (5 O) 3.50 260 282 279 296 0.52", "O 86 (In3Ga, was In2Ga) 3.55 3.87 -2.27 -2.16 -2.40 0.74", "Ga 36 (4 O) 3.78 9.9 8.0 8.0 8.2 0.15", "O 141 (Ga3) 3.81 5.93 6.32 5.96 6.48 0.29", "Ga 46 (4 O) 3.92 -5.8 8.5 8.6 8.9 0.69", "In 0 (6 O) 4.00 191 156 153 163 0.91"]}, "run_times": ["r²SCAN ground state, with core levels and field gradients, in VASP, 2 runs (180 to 181 atoms): 501 to 940 s each on 16 vCPUs (Intel Xeon).", "LAK ground state, with core levels and field gradients, in VASP (181 atoms): 1,053 s on 16 vCPUs (AMD EPYC).", "HSE06 ground state, with core levels and field gradients, in VASP (181 atoms): 3,157 s on 16 vCPUs (Intel Xeon)."]}